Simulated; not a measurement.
{"formula": "Sc6MoSb2", "space_group": "P-62m", "property": "relaxed structure and formation energy", "method": {"name": "r²SCAN", "program": "dft", "known_error": "On compounds other than oxides and halides in our tests, it missed measured formation enthalpies by 0.06 eV per atom and volumes by 1.6% on average. Its competing phases and elements may have used one too. Put on one zero, their energies agreed within 0.13 meV per atom in nine of ten, but about one magnetic run in fifty ended in another state."}, "notes": ["A learned potential took the relaxation's first steps, and DFT finished it. No distortion of lower symmetry was looked for, except any that an order of spins or orbitals brings, so the crystal may be unstable against one.", "The values with spin–orbit coupling rest on a further run, with no atom moved. All the others leave it out.", "The hull is built from a list of measured and predicted phases of these elements, in the same method. Most of those were relaxed by a learned potential and then loosely by DFT, which in a few left the potential's cell as it was.", "In our tests the cohesive energies of 22 transition metals missed by 0.4 eV per atom on average, and a compound carries its elements' errors in proportion.", "The states at the Fermi level are averaged over about 0.1 eV.", "A label such as Sc1 counts that element's sites, in the structure's order.", "Our list of phases has no other structure of this formula, so none was compared."], "structure": {"cell": {"a": 7.618, "c": 4.084}, "sites": [["Sc", "3f", 0.398, 0, 0], ["Sc", "3g", 0.7629, 0, 0.5], ["Mo", "1a", 0, 0, 0], ["Sb", "2d", "1/3", "2/3", 0.5]], "relaxed_in": "r²SCAN", "before_relaxation": {"source": "a guess, made by putting other elements into another crystal's structure, and relaxing or resizing it with learned potentials", "space_group": "P-62m", "cell": {"a": 7.593, "c": 4.093}, "sites": [["Sc", "3f", 0.4013, 0, 0], ["Sc", "3g", 0.7641, 0, 0.5], ["Mo", "1a", 0, 0, 0], ["Sb", "2d", "1/3", "2/3", 0.5]]}}, "values": {"formation_energy_eV_per_atom": -0.605, "energy_above_hull_meV_per_atom": 0, "cohesive_energy_eV_per_atom": 4.48, "band_gap_eV": 0.0, "states_at_fermi_level_per_eV_per_atom": 0.4, "unenhanced_sommerfeld_coefficient_mJ_per_K2_per_mol_of_atoms": 0.94, "density_g_per_cm3": 4.93, "volume_Å3_per_atom": 22.81, "magnetic_order": "none", "formation_energy_with_spin_orbit_eV_per_atom": -0.604, "band_gap_with_spin_orbit_eV": 0.0, "states_at_fermi_level_with_spin_orbit_per_eV_per_atom": 0.4, "dimensions_of_bonding": 3, "is_polar": false, "nearest_neighbours_Å": {"Sc–Mo": 2.73, "Sc–Sb": 2.97}, "neighbours": {"Sc1": "1 Mo at 3.03 Å, 4 Sb at 3.10 Å and 6 Sc (4 at 3.34 and 2 at 3.45 Å)", "Sc2": "2 Mo at 2.73 Å, 2 Sb at 2.97 Å and 8 Sc (2 at 3.13, 4 at 3.34 and 2 at 3.45 Å)", "Mo": "9 Sc (6 at 2.73 and 3 at 3.03 Å) [tricapped trigonal prism]", "Sb": "9 Sc (3 at 2.97 and 6 at 3.10 Å)"}, "lowest_mixture_of_other_formulas": [{"formula": "Sc2Sb", "space_group": "P4/nmm", "share_of_atoms": 0.667, "formation_energy_eV_per_atom": -0.899, "structure_is_from": "the Materials Project"}, {"formula": "Sc", "share_of_atoms": 0.222}, {"formula": "Mo", "share_of_atoms": 0.111}], "energy_above_that_mixture_meV_per_atom": -6}, "notes_on_the_results": {"notes": ["The formation energy is relative to hcp Sc (ferromagnetic in r²SCAN, unlike the real metal; the moments lower that metal by about 40 meV per Sc atom), bcc Mo and rhombohedral Sb.", "The relaxed crystal is itself among the listed phases, one built by analogy with a form of Lu₆MoSb₂.", "No lower state came from starting with parallel or opposed spins. The first, coarse run had moments, which died in the relaxation."]}, "run_times": {"relaxation_and_ground_state": ["The learned potential PET-MAD, first guess at the structure, which DFT may not use (9 atoms): 6 s on 4 vCPUs (AMD EPYC).", "r²SCAN single point, 7 runs (9 atoms): from 16 s (250 k-points, light settings) to 41 s (250 k-points, spin-polarised, light settings) on 4 vCPUs (AMD EPYC), summing to 3.1 min.", "r²SCAN single point, 3 runs (18 atoms, spin-polarised, light settings): from 24 s (5×5×5 k-mesh) to 66 s (180 k-points) on 16 vCPUs (AMD EPYC), summing to 2.4 min.", "r²SCAN relaxation, 2 runs (9 atoms, 225 k-points, spin-polarised, 5 steps): 19 to 22 s each on 16 vCPUs (AMD EPYC).", "r²SCAN single point with band energies (9 atoms, 250 k-points, bands at 120 k-points): 11 s on 16 vCPUs (AMD EPYC).", "r²SCAN single point with density of states (9 atoms, 112 k-points, 896-point k-mesh for the density of states): 19 s on 4 vCPUs (AMD EPYC).", "r²SCAN+SOC single point with density of states (9 atoms, 112 k-points, 896-point k-mesh for the density of states): 34 s on 16 vCPUs (AMD EPYC).", "Together these used 75 vCPU-minutes."]}}